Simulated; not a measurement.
{"reaction": "FeI2 → FeI + I", "what": "Loss of I from iron diiodide as a radical, in the gas", "about": "Each species is calculated as one uncharged molecule in vacuum, in its lowest form found, whatever its form in a real solid, liquid or vapour. Molecules are chosen to fill series, and some have never been made.", "series": ["Loss of I from MI2 as a radical, in the gas", "Loss of X from FeX2 as a radical, in the gas", "Loss of I from FeIₙ as a radical, in the gas"], "method": {"program": "The DFT code, in Gaussian basis sets, with all electrons and scalar relativity (X2C).", "structures": "Shapes, conformers and spins were searched with the learned potential OrbMol-v2. The lowest few of each spin were then relaxed in PBE0-D3(BJ), which also gave the harmonic vibrations. That used x2c-TZVPPall on C and H, and the energies' basis on other atoms.", "energies": "Single points on those structures, each with a search for lower electronic states, in x2c-TZVPPall (quadruple zeta from K on) with added diffuse functions, and with no counterpoise correction. Open shells are unrestricted, and so is a singlet where that lowers it. Each species has the spin that is lowest in ωB97M-V, which is the main method. ωB97M(2) is a double hybrid. Its second-order term can fail badly for a partly filled d shell, above all in the first row.", "CCSD(T)": "On restricted Hartree–Fock orbitals, in x2c-TZVPPall, plus MP2's change on going to x2c-QZVPPall with added diffuse functions. Hf to Hg instead have cc-pwCVTZ-PP and cc-pwCVQZ-PP, with core potentials. The valence is correlated, with any shells just under it, and the rest is frozen. It isn't extrapolated to a complete basis.", "thermal_terms": "An ideal gas at 1 bar, of rigid rotors with PBE0-D3(BJ)'s unscaled harmonic vibrations. The entropy of modes under about 100 cm⁻¹ is damped by Grimme's formula. Only one conformer counts, so entropies and free energies of floppy molecules are rough. All the methods share these terms, and the spin–orbit shift.", "charges_and_bond_orders": "Intrinsic charges and spin populations come from the DFT code's own form of intrinsic atomic orbitals, and bond orders are Wiberg–Mayer indices in similar orbitals.", "spin_orbit_coupling": "Its shift is that of self-consistent two-component PBE0, in a triple-zeta basis with spin–orbit core potentials on heavy atoms. A light degenerate radical has its first-order lowering instead, and a free F, Cl or Br atom has its hydride's shift plus that lowering (an atom's from the DFT code's built-in PBE atom)."}, "check_against_measurements": "On 30 measured transition metals' bond enthalpies (nearly all to F, Cl or methyl, and none of them to Zr or Hf), ωB97M-V is off by a mean of 18 kJ/mol (4.8%), and passes the marks that were set beforehand. Its changes between like molecules are 23% off, and 47 of the 49 clear ones have the right sign. The other methods' mean errors are PBE0-D3(BJ) 3.7%, r²SCAN-D4 6.2%, ωB97M(2) 5.3%, CCSD(T) 3.8% on 25. CCSD(T)'s leaves out 1 case with a free Cu atom or opposed spins, withheld by a rule made after this check showed that such values can be far off.", "check_of_the_search": "Of 139 random reactions that were searched again, with 2.5 times the effort and other random starts, 0 of 263 species and 2 of 32 saddles came out over 4 kJ/mol lower. The largest fall in a barrier was 41 kJ/mol (13%). The reaction enthalpies moved by a mean of 0.1 kJ/mol (0.04%). That leaves out 1 whose repeat hadn't ended.", "doubts": ["Some of these results are doubtful; see the notes after them."], "products_less_reactants": {"enthalpy_at_298_K_kJ_per_mol": {"ωB97M-V": 301.5, "PBE0-D3(BJ)": 332.1, "r²SCAN-D4": 329.9, "ωB97M(2)": 319.7, "CCSD(T)": 355.1}, "agreement": "The 5 values agree on its sign. They span 54 kJ/mol, or 18% of ωB97M-V's.", "its_parts_kJ_per_mol": {"ωB97M-V electronic energy": 335.4, "spin–orbit shift": -32.1, "PBE0-D3(BJ) zero-point energy": -2.1, "heating to 298 K": 0.2}, "PBE0-D3(BJ)_entropy_at_298_K_J_per_mol_K": 123, "ωB97M-V_Gibbs_energy_at_1_bar_kJ_per_mol": {"298 K": 265, "500 K": 238, "700 K": 211}, "D3(BJ)_dispersion's_part_of_PBE0's_value_kJ_per_mol": 5.3}, "the_broken_bond_in_PBE0-D3(BJ)": {"ligand": "I", "distances_Å": {"Fe–I": 2.472}, "bond_order": 0.71, "relaxed_force_constant_N_per_m": 168, "ligand's_intrinsic_charge_e": -0.55, "ligand's_Bader_charge_e": -0.52, "electronic_energy_to_part_the_unrelaxed_fragments_kJ_per_mol": 366, "their_relaxation_afterwards_kJ_per_mol": {"the rest": -1, "the ligand": 0}}, "ceilings_on_the_rate": {"method": "A rough ceiling, as no path was searched: the equilibrium constant, times the rate at which the two products would rejoin if every collision of hard spheres 5 Å across did so, and at most kT/h. A barrier to rejoining, a change of spin or the need to line up makes the real rate lower, perhaps by powers of ten. It's the forward rate alone, in the high-pressure limit, so a small molecule at a reactor's pressure can be far slower, and a surface far faster. The rates aren't checked against measurements, and an error of 10 kJ/mol changes one 8-fold at 300 °C. The methods share their entropies, whose error can be tenfold too, and isn't in the spread.", "200 °C": {"log10_of_the_rate_per_s": {"ωB97M-V": -17.0, "PBE0-D3(BJ)": -20.4, "r²SCAN-D4": -20.2, "ωB97M(2)": -19.0, "CCSD(T)": -22.9}, "spread_across_methods_in_powers_of_ten": 5.9, "in_ωB97M-V": {"set_by": "the products' parting", "ΔH_kJ_per_mol": 301, "log10_of_the_prefactor_of_exp(−ΔH/RT)_per_s": 16.2}}, "300 °C": {"log10_of_the_rate_per_s": {"ωB97M-V": -11.2, "PBE0-D3(BJ)": -14.0, "r²SCAN-D4": -13.8, "ωB97M(2)": -12.8, "CCSD(T)": -16.1}, "spread_across_methods_in_powers_of_ten": 4.9, "in_ωB97M-V": {"set_by": "the products' parting", "ΔH_kJ_per_mol": 300, "log10_of_the_prefactor_of_exp(−ΔH/RT)_per_s": 16.2}}, "400 °C": {"log10_of_the_rate_per_s": {"ωB97M-V": -7.1, "PBE0-D3(BJ)": -9.5, "r²SCAN-D4": -9.3, "ωB97M(2)": -8.5, "CCSD(T)": -11.2}, "spread_across_methods_in_powers_of_ten": 4.2, "in_ωB97M-V": {"set_by": "the products' parting", "ΔH_kJ_per_mol": 300, "log10_of_the_prefactor_of_exp(−ΔH/RT)_per_s": 16.2}}}, "species": [{"species": "FeI2", "name": "iron diiodide", "formula": "FeI2", "spin": "quintet", "⟨S²⟩_in_ωB97M-V": 6.012, "spins_tried": ["singlet", "triplet", "quintet"], "starts_relaxed": {"by the learned potential": 22, "by DFT, until clearly higher": 9}, "in_PBE0-D3(BJ)": {"bonds_to_the_centre": [{"ligand": "I", "count": 2, "distances_Å": {"Fe–I": 2.472}, "bond_order": 0.71, "relaxed_force_constant_N_per_m": 168, "ligand's_intrinsic_charge_e": -0.55}], "angles_degrees": {"I–Fe–I": [180]}, "centre's_charge_e": {"intrinsic": 1.09, "Bader": 1.03}, "centre's_intrinsic_spin_population": 3.82, "dipole_moment_D": 0.0, "highest_filled_level_eV": -7.71, "orbital_gap_eV": 4.07, "zero_point_energy_kJ_per_mol": 3.6, "entropy_at_298_K_J_per_mol_K": 325, "strongest_harmonic_infrared_bands_[cm⁻¹,km/mol]": [[347, 98]], "atoms_Å": "Fe 0.000 0.000 0.000; I 1.700 -0.990 1.496; I -1.700 0.988 -1.496"}}, {"species": "FeI", "name": "iron monoiodide", "formula": "FeI", "spin": "quartet", "⟨S²⟩_in_ωB97M-V": 3.918, "spins_tried": ["doublet", "quartet", "sextet"], "electronic_energies_of_other_low_spins_over_this_one_kJ_per_mol": {"sextet": {"ωB97M-V": 25.1, "PBE0-D3(BJ)": -8.4, "r²SCAN-D4": -0.9, "ωB97M(2)": 9.7}}, "starts_relaxed": {"by the learned potential": 26, "by DFT, until clearly higher": 3}, "in_PBE0-D3(BJ)": {"bonds_to_the_centre": [{"ligand": "I", "count": 1, "distances_Å": {"Fe–I": 2.43}, "bond_order": 0.87, "relaxed_force_constant_N_per_m": 152, "ligand's_intrinsic_charge_e": -0.49}], "centre's_charge_e": {"intrinsic": 0.49, "Bader": 0.49}, "centre's_intrinsic_spin_population": 2.96, "dipole_moment_D": 4.43, "highest_filled_level_eV": -5.54, "orbital_gap_eV": 2.39, "zero_point_energy_kJ_per_mol": 1.5, "entropy_at_298_K_J_per_mol_K": 268, "strongest_harmonic_infrared_bands_[cm⁻¹,km/mol]": [[258, 7]], "atoms_Å": "Fe 0.000 0.000 0.000; I 0.517 0.845 2.219"}}, {"species": "I", "name": "iodine atom", "formula": "I", "smiles": "[I]", "spin": "doublet", "⟨S²⟩_in_ωB97M-V": 0.753}], "notes_on_the_results": {"doubts": ["ωB97M-V's reaction energy is 54 kJ/mol below CCSD(T)'s 389 (both electronic), so the main value is unsure.", "The methods disagree on the spin of FeI: the sextet is lower in PBE0-D3(BJ). Every value is for the quartet.", "CCSD(T) is unsure for FeI, whose T1 diagnostic is 0.091."]}, "run_times": ["search over shapes, conformers and spins, with the learned potential OrbMol-v2, 2 runs (2 to 3 atoms): 11 to 17 s each on 4 vCPUs (AMD EPYC).", "PBE0-D3(BJ) relaxations and vibrations, in the DFT code, 3 runs (1 to 3 atoms): 6 to 5,026 s each on 4 vCPUs (AMD EPYC).", "single points in four functionals, with PBE0's charges and bond orders, in the DFT code, 4 runs (1 to 3 atoms): 7 to 599 s each on 4 vCPUs (AMD EPYC).", "PBE0 single points without and with spin–orbit coupling, in the DFT code, 3 runs (1 to 3 atoms): 4 to 127 s each on 4 vCPUs (AMD EPYC).", "CCSD(T) in a triple-zeta basis, and MP2 in a quadruple-zeta one, in the DFT code (3 atoms): 227 s on 8 vCPUs (AMD EPYC).", "CCSD(T) in a triple-zeta basis, and MP2 in a quadruple-zeta one, in the DFT code, 2 runs (1 to 2 atoms): 5 to 143 s each on 4 vCPUs (AMD EPYC).", "PBE0-D3(BJ) single points of the two unrelaxed fragments, in the DFT code (2 atoms): 18 s on 4 vCPUs (AMD EPYC)."]}